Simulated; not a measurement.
{"step": "Ge–H + H in a bond of the channel → bare Ge + H₂, in a cell of charge +1", "site": "a dangling bond on Ge, backed by three Ge", "place": "0.9 Å into the Ge from interface 1, Ge(001) under GeO₂", "stack": "GeO₂ on Ge(001)", "series": ["H that takes the H off one passivated site (at H98, a dangling bond on Ge, backed by three Ge) in a stack of GeO₂ on Ge(001), by that H", "the step X–H + H in a bond of the channel → bare X + H₂, in a cell of charge +1 (X is the site's own atom), at the dangling bonds in a stack of GeO₂ on Ge(001)"], "model": "The clean cell has 193 atoms and is 11.4 × 11.4 Å in the plane. It repeats 18 Å of Ge and 11 Å of amorphous GeO₂, with no vacuum. In the plane the Ge has r²SCAN's lattice constant (a = 5.677 Å). The film is one small, fully bonded network of about 3.6 g/cm³, which stands in for the glass. The channel's atoms with one, two and three bonds to O number 4, 4 and 0 at interface 1, and 1, 4 and 3 at interface 2. The cell is one of 48 networks that were annealed by switching bonds under a model of springs, with six H atoms on chosen sorts of site. The learned potential PET-MAD relaxed the lowest, and r²SCAN chose among eight for a low energy, a clean gap, a small field in the channel and a usual density. The cell was aged until 47 anneals and pushes with PET-MAD proposed nothing that r²SCAN put 0.01 eV lower. r²SCAN then relaxed its atoms and its period. A real interface has many local structures, and this is only one.", "method": "Plane-wave PAW DFT in our DFT code, with waves that fade out about a cutoff of 510 eV and end at 561, the one k-point (¼, ¼, ¼) and 0.01 eV of Gaussian smearing. A model of springs sketched routes for this step, with its possible partners and the sides from which they meet. A learned potential followed those, and proposed 4 routes. The meta-GGA r²SCAN took a single point at each one's top, and relaxed the ends of each, with all atoms free in a fixed lattice. It ran a climbing-image nudged elastic band of five inner images on 3 of them, and the one with about the lowest top is given, with a preference for the named bonds and for low ends. The screened hybrid HSE06 then relaxed that route's ends and band again. The values in the double range-separated hybrid HISS are single points on HSE06's structures. A charge's periodic images are removed by this study's own solution of Komsa and Pasquarello's model for layered dielectrics. A band edge is the bulk's in the same functional, lined up by the potential in its layer. Every functional's start, top and end were solved with a search for lower electronic states. This is one step at one site of one model, and another mechanism can be lower. The energies have no vibrations, tunnelling or temperature.", "known_errors": "Against 10 measured activation energies of H₂'s reaction with dangling bonds and of the H's loss, with zero-point terms, HSE06 was 0.35 eV off on average (16% of their size). That missed our marks, but beat predicting no change between like cases. The others' mean misses were: HISS 0.36 eV (17%), r²SCAN 0.39 eV (18%). At the Si and Ge of a channel, its barriers counted from H₂ in the gas were on average 0.33 eV too low (21%), and its energies to free an H atom 0.48 eV too high (18%). Some of the measured barriers count from H₂ dissolved in the oxide, which could move that first error by 0.1 eV (6%) either way. Those are all in Si, SiGe, SiC or SiO₂, and no other material's, passivant's or step's energy was checked. This stack's HSE06 barrier for holes from Ge into amorphous GeO₂, as a mean over its interfaces, is 0.64 eV (16%) under the median of 3 laboratories' measurements, which span 0.9 eV. In 162 cases drawn at random, a wider search from another seed found a top over 0.1 eV lower in r²SCAN for 11, by up to 1.05 eV (65% of its barrier). In 124 cases, VASP's r²SCAN barrier on the same structures differed by 0.01 eV on average (0.9%). A site alone was relaxed once from the clean stack's structure, with no search for lower forms. ", "notes": ["In HSE06 and r²SCAN the program warned that an end may lie above its minimum, which would make the barrier from it too low.", "In HSE06 the path passes a well of at least 0.98 eV, so it is more than one step, and only one of its tops was climbed.", "In HSE06 the path dips at least 0.98 eV under its end on that side of the top, so the barrier from that dip is higher.", "In r²SCAN the path passes a well of at least 0.50 eV, so it is more than one step, and only one of its tops was climbed.", "In r²SCAN the path dips at least 0.46 eV under its end on that side of the top, so the barrier from that dip is higher.", "In r²SCAN another route's start, with the reactants placed otherwise, lies 0.14 eV under this one's, so the barrier from there is that much higher.", "In r²SCAN the end is lower with more unpaired spins than the path had, and has that state's energy, without a relaxation of its own."], "conventions": "The reaction energy is the end's less the start's. Each is this route's own local minimum, with the reactants or the products side by side, and their lowest form can lie well under it. Atoms keep their numbers in the clean stack, but for added ones and the site's own H, which follow those, and z runs across the layers. Each near atom is given in one periodic image, so a bond may cross the cell's edge. An IAO charge is an atom's charge in our DFT code's intrinsic atomic orbitals. This thin cell's gap is wider than the bulk's, so it can hold a carrier on atoms that it would leave in a thick layer.", "bonds_in_HSE06": {"broken": ["Ge82–H195", "Ge93–H194", "Ge93–H195"], "formed": ["Ge82–Ge93", "H194–H195"]}, "barrier_eV": {"HSE06": 1.01, "HISS": 1.16, "r²SCAN": 1.01}, "reverse_barrier_eV": {"HSE06": 0.83, "HISS": 0.89, "r²SCAN": 0.91}, "reaction_energy_eV": {"HSE06": 0.17, "HISS": 0.27, "r²SCAN": 0.1}, "eV over the neutral dangling bond alone, H₂ in the gas and a hole at the valence edge of Ge": {"start": {"HSE06": 0.29, "HISS": 0.06, "r²SCAN": 0.46}, "top": {"HSE06": 1.3, "HISS": 1.21, "r²SCAN": 1.47}, "end": {"HSE06": 0.47, "HISS": 0.32, "r²SCAN": 0.56}}, "agreement_of_the_functionals": {"spread_of_the_barrier": "0.15 eV, or 15% of HSE06's barrier", "all_give_the_reaction_energy_one_sign": true}, "paths": {"HSE06": {"distance_along_it_angstrom": [0.0, 1.39, 2.69, 3.76, 5.13, 6.13, 7.71], "uncorrected_energy_eV": [0.0, 1.0, 0.16, -0.79, 0.16, 0.12, 0.19], "lengths_angstrom": {"Ge77–H195": [3.44, 3.36, 4.48, 4.58, 5.06, 4.76, 5.9], "Ge82–Ge93": [3.37, 2.68, 2.46, 2.46, 2.47, 2.48, 2.45], "Ge82–H195": [1.68, 2.02, 3.15, 3.28, 3.64, 3.75, 4.67], "Ge93–H194": [1.53, 1.64, 2.2, 2.73, 2.17, 2.01, 2.89], "Ge93–H195": [1.73, 1.67, 1.94, 1.55, 2.09, 2.23, 2.66], "H194–H195": [2.43, 1.2, 0.79, 1.4, 0.77, 0.79, 0.75]}}, "r²SCAN": {"distance_along_it_angstrom": [0.0, 1.4, 2.97, 3.73, 5.46, 6.15, 7.02], "uncorrected_energy_eV": [0.0, 1.01, -0.31, 0.09, 0.18, 0.17, 0.15], "lengths_angstrom": {"Ge77–H195": [3.43, 3.38, 4.41, 4.88, 5.6, 5.49, 6.07], "Ge82–Ge93": [3.37, 2.67, 2.46, 2.48, 2.45, 2.45, 2.45], "Ge82–H195": [1.69, 2.03, 3.16, 3.58, 4.27, 4.33, 4.84], "Ge93–H194": [1.52, 1.64, 2.57, 2.38, 2.64, 2.7, 3.13], "Ge93–H195": [1.71, 1.67, 1.64, 1.8, 2.56, 2.59, 2.8], "H194–H195": [2.44, 1.2, 1.14, 0.88, 0.75, 0.75, 0.75]}}}, "hydrogen's_vibrations_in_r²SCAN": {"moving_atoms_with_all_others_held": ["H194", "H195"], "harmonic_modes_per_cm": {"start": [369, 551, 567, 671, 1619, 2112], "top": ["1171i", 415, 510, 754, 1568, 1727], "end": [220, 239, 298, 357, 394, 4331]}, "zero_point_energy_to_add_eV": {"barrier": {"H": -0.057, "D": -0.04}, "reverse_barrier": {"H": -0.054, "D": -0.038}, "reaction_energy": {"H": -0.003, "D": -0.002}}}, "rates": {"about": "Estimates as (kT/h) exp(−barrier/kT), with any zero-point term above, and with no entropy or tunnelling. They are for atoms that already lie as at that end, so the supply of a reactant isn't in them. A barrier under 0.15 eV has none, nor has a path with no top between its ends, or an end that is held or that lies over a dip. The isotope ratio is from the harmonic partition functions of the modes above. An error of 0.1 eV is a factor of 18 at 125 °C, and of 6 at 400 °C.", "forward at 125 °C": {"log10_per_second": {"HSE06": 0.9, "HISS": -1.0, "r²SCAN": 0.9}, "spread_in_decades": 1.9, "rate_over_that_with_D_for_every_moving_H": 1.9}, "forward at 400 °C": {"log10_per_second": {"HSE06": 6.0, "HISS": 4.9, "r²SCAN": 6.0}, "spread_in_decades": 1.1, "rate_over_that_with_D_for_every_moving_H": 1.6}}, "electrons_in_HSE06": {"gap of Ge, eV": 0.67, "start": {"iao_charges": {"H194": 0.02, "H195": -0.1, "Ge93": 0.25, "Ge77": -0.02, "Ge82": 0.12}, "localised orbitals over the valence edge of Ge": [{"eV": 0.69, "spin": "both", "filling": 0.0, "largest_shares": {"Ge82": 0.13, "Ge93": 0.12, "H195": 0.1, "Ge90": 0.03}}]}, "top": {"iao_charges": {"H194": 0.07, "H195": 0.13, "Ge93": 0.08, "Ge77": -0.01, "Ge82": -0.05}}, "end": {"iao_charges": {"H194": 0.03, "H195": 0.0, "Ge93": 0.23, "Ge77": -0.01, "Ge82": -0.06}, "localised orbitals over the valence edge of Ge": [{"eV": 0.04, "spin": "both", "filling": 0.0, "largest_shares": {"Ge93": 0.39}}]}}, "ends_in_HSE06": {"start": [{"atom": "H194", "bonds_angstrom": {"Ge93": 1.526}}, {"atom": "H195", "bonds_angstrom": {"Ge82": 1.683, "Ge93": 1.727}, "bond_angles_degrees": [161.8]}, {"atom": "Ge93", "bonds_angstrom": {"H194": 1.526, "H195": 1.727, "Ge87": 2.398, "Ge97": 2.434}, "bond_angles_degrees": [90.6, 96.4, 102.3, 113.8, 119.3, 123.0]}, {"atom": "Ge77", "bonds_angstrom": {"Ge69": 2.455, "Ge85": 2.461, "Ge82": 2.464, "Ge66": 2.466}, "bond_angles_degrees": [104.7, 106.3, 108.5, 110.3, 112.6, 114.0]}, {"atom": "Ge82", "bonds_angstrom": {"H195": 1.683, "Ge77": 2.464, "Ge90": 2.469, "Ge74": 2.475}, "bond_angles_degrees": [103.7, 103.8, 105.1, 110.4, 114.5, 118.9]}], "end": [{"atom": "H194", "bonds_angstrom": {"H195": 0.75}}, {"atom": "H195", "bonds_angstrom": {"H194": 0.75}}, {"atom": "Ge93", "bonds_angstrom": {"Ge87": 2.392, "Ge82": 2.455, "Ge97": 2.469}, "bond_angles_degrees": [114.2, 114.4, 120.5]}, {"atom": "Ge77", "bonds_angstrom": {"Ge69": 2.451, "Ge85": 2.457, "Ge66": 2.458, "Ge82": 2.473}, "bond_angles_degrees": [106.3, 106.7, 109.1, 110.3, 111.8, 112.7]}, {"atom": "Ge82", "bonds_angstrom": {"Ge93": 2.455, "Ge77": 2.473, "Ge90": 2.478, "Ge74": 2.513}, "bond_angles_degrees": [98.9, 101.0, 110.3, 112.4, 113.3, 121.2]}]}, "near_atoms_in_HSE06_angstrom": {"start": {"H195": [-0.62, -0.63, -0.5], "H194": [1.32, -0.71, 0.95], "Ge93": [0.53, -1.74, 0.14], "Ge82": [-1.5, 0.32, -1.58], "O182": [2.55, 1.03, 1.23], "O134": [-1.88, -1.43, 2.18], "Ge90": [-2.59, 1.99, -0.13], "Ge77": [0.03, 1.66, -2.98], "O170": [-1.38, 3.14, 0.45], "Ge97": [-1.21, -2.87, 1.41], "Ge94": [3.07, 1.77, -0.3], "Ge87": [1.51, -2.67, -1.84], "Ge85": [1.4, 3.08, -1.5], "O158": [-3.33, 1.34, 1.32], "O164": [0.88, 2.76, 2.51], "Ge127": [2.38, 1.87, 2.75], "Ge74": [-2.91, -1.27, -2.84], "O139": [-0.25, -0.46, 4.23], "Ge118": [-1.88, -0.93, 3.84], "O150": [2.49, -3.56, 1.05], "O183": [-0.48, -3.86, 2.67], "O133": [2.18, 0.74, 4.05], "Ge69": [1.34, 0.29, -4.53], "Ge96": [3.35, -3.54, -0.54], "Ge112": [0.74, 0.73, 5.04], "O192": [4.93, -0.95, 1.27], "Ge66": [-1.46, 3.05, -4.36], "O146": [3.81, -2.59, 3.4], "Ge122": [3.28, -4.03, 2.55]}, "top, those over 0.1 Å from the start": {"H195": [0.0, 0.0, 0.0], "H194": [0.87, -0.5, 0.66], "Ge93": [0.11, -1.66, -0.22], "Ge82": [-1.38, 0.19, -1.46], "Ge97": [-1.31, -2.82, 1.42], "O183": [-0.38, -3.76, 2.58]}, "end, those over 0.1 Å from the start": {"H195": [1.51, -1.48, 1.81], "H194": [1.04, -1.14, 2.29], "Ge93": [-0.02, -1.54, -0.37], "Ge82": [-1.35, 0.21, -1.47], "O150": [2.55, -3.68, 1.1], "O183": [-0.35, -3.77, 2.53], "Ge122": [3.32, -4.12, 2.6]}}, "other_routes_in_r²SCAN": ["Its top lies 0.01 eV over the given one's.", "Its top lies 0.01 eV over the given one's."], "run_times": ["r²SCAN relaxation in our DFT code (193 atoms): 119 s on 16 vCPUs (AMD EPYC).", "r²SCAN single point with a search for lower states in our DFT code, 5 runs (192 to 194 atoms): 159 to 1,349 s each on 16 vCPUs (AMD EPYC, Intel Xeon, Intel Xeon 6975P-C, Intel Xeon Platinum 8488C).", "sketches of the reaction's routes from a model of springs: 3 s on 2 vCPUs (AMD EPYC).", "searches for saddles and their ends with a learned potential, and not DFT (194 atoms): 43 s on one shared H100.", "r²SCAN single point in our DFT code, 4 runs (194 atoms): 47 to 63 s each on 16 vCPUs (AMD EPYC).", "r²SCAN relaxation of a reaction's end in our DFT code, 11 runs (192 to 194 atoms): 138 to 303 s each on 16 vCPUs (AMD EPYC, Intel Xeon).", "r²SCAN elastic band in our DFT code, 3 runs (194 atoms): 728 to 2,287 s each on 32 vCPUs (AMD EPYC, Intel Xeon).", "HSE06 relaxation in our DFT code (193 atoms): 317 s on 32 vCPUs (AMD EPYC).", "HSE06 single point with a search for lower states in our DFT code, 2 runs (192 to 193 atoms): 40 to 48 s each on one H200.", "HSE06 relaxation of a reaction's end in our DFT code, 2 runs (194 atoms): 272 to 785 s each on 32 vCPUs (AMD EPYC 9755, Intel Xeon).", "HSE06 elastic band in our DFT code (194 atoms): 154 s on one H100.", "HSE06 single point with a search for lower states in our DFT code, 3 runs (194 atoms): 838 to 1,853 s each on 32 vCPUs (AMD EPYC, AMD EPYC 9755).", "HSE06 relaxation of a reaction's end in our DFT code (192 atoms): 31 s on one H200.", "HISS single point with a search for lower states in our DFT code, 3 runs (194 atoms): 866 to 2,132 s each on 32 vCPUs (AMD EPYC, AMD EPYC 9755).", "HISS single point with a search for lower states in our DFT code, 2 runs (192 to 193 atoms): 60 s each on one H200.", "r²SCAN displacements of hydrogen in our DFT code, 3 runs (194 atoms): 430 to 743 s each on 16 vCPUs (AMD EPYC, Intel Xeon 6975P-C)."]}